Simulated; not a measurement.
{"formula": "K3Na3HgF8", "space_group": "R-3m", "property": "effective masses", "method": {"name": "r²SCAN without spin–orbit coupling or phonons, as the bare bands' conductivity masses, averaged over each edge's carriers at 300 K", "program": "The DFT code and BoltzTraP2 26.3.1", "known_error": "We have no test on bands as narrow as its holes', whose masses depend strongly on the functional, and whose real carriers often hop as small polarons, while in our tests the electrons' masses of 12 semiconductors were 8% off HSE06's."}, "notes": ["A carrier's mass is the harmonic mean over directions.", "The distance to the next band is the least at one k-point, among the states within 0.1 eV of the edge.", "Spin–orbit coupling on its heavy atoms can change the masses markedly.", "Coordinates of k are in the reciprocal axes of the conventional cell.", "The remaining notes are on the crystal's structure and ground state.", "The gap of a halide in r²SCAN is typically 25 to 35% too narrow, by our tests.", "With spin–orbit coupling a gap in r²SCAN is usually too narrow, so it needn't be nearer the real one than the gap without."], "values": {"electron_mass_mₑ": 0.91, "electron_masses_by_direction_mₑ": {"in the ab plane": 0.89, "along c": 0.96}, "electron_density_of_states_mass_mₑ": 0.88, "effective_density_of_conduction_states_at_300_K_per_cm3": 2.1e+19, "conduction_bottom_at": "Γ", "distance_to_the_next_conduction_band_eV": 3.58, "hole_mass_mₑ": 14, "hole_masses_by_direction_mₑ": {"in the ab plane": 11, "along c": 42}, "hole_density_of_states_mass_mₑ": 25, "effective_density_of_valence_states_at_300_K_per_cm3": 3.1e+21, "valence_top_at": "zone-boundary point k = (0, 0.5, 1)", "distance_to_the_next_valence_band_eV": 0.0}, "structure": {"cell": {"a": 6.892, "c": 17.953}, "sites": [["K", "9d", 0.5, 0, 0.5], ["Na", "9e", 0.5, 0, 0], ["Hg", "3a", 0, 0, 0], ["F", "6c", 0, 0, 0.2613], ["F", "18h", 0.1628, 0.8372, 0.0688]], "relaxed_in": "r²SCAN", "starting_structure": "a calculated one from the Alexandria database"}, "ground_state": {"method": "r²SCAN", "program": "dft", "energy_above_hull_meV_per_atom": 44, "magnetic_order": "none"}, "notes_on_the_results": {"notes": ["The valence band comes within 0.02 eV of its top at Γ too."]}, "run_times": {"this_property": ["r²SCAN single point with band energies, 2 runs (15 atoms, 50 k-points): 15 s (bands at 32 k-points) and 23 s (bands at 53 k-points) on 4 vCPUs (Intel Xeon).", "r²SCAN single point with band energies, 3 runs (15 atoms, 50 k-points): from 16 s (bands at 176 k-points) to 21 s (bands at 320 k-points) on 16 vCPUs (Intel Xeon), summing to 56 s.", "BoltzTraP2, band interpolation and Boltzmann transport (15 atoms, 3 bands, 229 irreducible k-points): 6 s on 4 vCPUs (AMD EPYC).", "Together these used 18 vCPU-minutes."]}}